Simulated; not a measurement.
{"formula": "Cs2RbTiBr6", "space_group": "Pmmn", "property": "band gap", "method": {"name": "HSE06, without phonons or spin–orbit coupling", "program": "dft", "known_error": "In our tests on 44 magnetic insulators of 3d metals, HSE06 missed the measured gap, mostly an edge of absorption, by 0.7 eV on average, and was usually too wide."}, "notes": ["Excitations within a partly filled d shell can absorb light far below this gap.", "The remaining notes are on the crystal's structure and ground state.", "r²SCAN+U+rVV10 can choose the wrong magnetic order, or give one to a crystal that really has none.", "A U can give moments to a compound with one d electron that really has none, as it does the metal SrVO₃, and VO₂, whose ions really pair."], "caution": "The crystal's structure or ground state is in some doubt; see the notes after the results.", "values": {"band_gap_eV": 2.55, "gap_type": "direct", "valence_top_at": "Γ", "conduction_bottom_at": "Γ", "least_direct_gap_eV": 2.55, "sizes_of_the_largest_moments_within_atomic_spheres_μB": {"Ti": 0.86}}, "structure": {"origin_choice": 2, "cell": {"a": 7.764, "b": 11.507, "c": 8.637}, "sites": [["Cs", "4e", 0.25, 0.0175, 0.2113], ["Rb", "2a", 0.25, 0.25, 0.7109], ["Ti", "2b", 0.25, 0.75, 0.7841], ["Br", "4e", 0.25, 0.5236, 0.7859], ["Br", "4f", 0.5148, 0.25, 0.4259], ["Br", "4f", 0.5181, 0.25, 0.9996]], "relaxed_in": "r²SCAN+U+rVV10 (U = 1.4 eV on Ti)", "starting_structure": "a calculated one from the Alexandria database"}, "ground_state": {"method": "r²SCAN+U+rVV10", "program": "dft", "energy_above_hull_meV_per_atom": 37, "band_gap_eV": 1.63, "magnetic_order": "ferromagnetic", "kind_of_order_is_decided_in_this_method": false}, "notes_on_the_results": {"notes": ["Both edges belong to the majority spin.", "The remaining notes are on the crystal's structure and ground state.", "The magnetic order is undecided, since the lowest states are too close to rank with confidence. The spins lie 7.8 Å or more apart and hardly couple, so they would be paramagnetic at all but the lowest temperatures.", "The gap depends on the order: in r²SCAN+U+rVV10 and on the same k-points, another state, with opposed spins and no net moment, has a gap that is 0.11 eV wider."]}, "run_times": {"this_property": ["HSE06 single point with band energies (20 atoms, 12 k-points, bands at 6 k-points, spin-polarised): 26 s on 32 vCPUs (AMD EPYC)."]}}